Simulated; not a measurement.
{"formula": "V8AlGe2", "space_group": "C2/m", "property": "relaxed structure and formation energy", "method": {"name": "r²SCAN", "program": "dft", "known_error": "On magnetic metals in our tests, it missed measured formation enthalpies by 0.08 eV per atom and volumes by 2% on average. Its competing phases and elements may have used any of our builds. Put on one zero, their energies agreed within 0.13 meV per atom in nine of ten, but about one magnetic run in fifty ended in another state."}, "notes": ["A learned potential took the relaxation's first steps, and DFT finished it. No distortion of lower symmetry was looked for, except any that an order of spins or orbitals brings, so the crystal may be unstable against one.", "The hull is built from a list of measured and predicted phases of these elements, in the same method. Most of those were relaxed by a learned potential and then loosely by DFT, which in a few left the potential's cell as it was.", "In our tests the cohesive energies of 22 transition metals missed by 0.4 eV per atom on average, and a compound carries its elements' errors in proportion.", "The states at the Fermi level are averaged over about 0.1 eV.", "A label such as V1 counts that element's sites, in the structure's order.", "The formation energy is relative to bcc V, fcc Al and diamond Ge.", "Our list of phases has no other structure of this formula, so none was compared.", "r²SCAN can give a metal moments that are too large, or that the real one lacks, and can choose the wrong order."], "values": {"formation_energy_eV_per_atom": -0.281, "energy_above_hull_meV_per_atom": 78, "cohesive_energy_eV_per_atom": 4.71, "band_gap_eV": 0.0, "states_at_fermi_level_per_eV_per_atom": 0.54, "unenhanced_sommerfeld_coefficient_mJ_per_K2_per_mol_of_atoms": 1.27, "density_g_per_cm3": 6.36, "volume_Å3_per_atom": 13.75, "magnetic_order": "antiferromagnetic", "kind_of_order_is_decided_in_this_method": true, "net_moment_μB_per_formula_unit": 0.0, "dimensions_of_bonding": 3, "is_polar": false, "nearest_neighbours_Å": {"V–V": 2.51, "V–Ge": 2.55, "V–Al": 2.57}, "neighbours": {"V1": "10 V at 2.51 to 3.14 Å, 3 Ge (2 at 2.56 and 1 at 2.84 Å) and 1 Al at 2.57 Å", "V2": "10 V (6 at 2.51 to 2.66 and 4 at 3.07 to 3.18 Å), 3 Ge (1 at 2.57 and 2 at 2.74 Å) and 1 Al at 2.72 Å", "V3": "9 V (3 at 2.52 to 2.61 and 6 at 2.94 to 3.27 Å), 3 Ge (2 at 2.62 and 1 at 2.69 Å) and 2 Al at 2.67 Å", "V4": "10 V (7 at 2.52 to 2.76 and 3 at 3.14 to 3.18 Å), 2 Ge at 2.55 and 2.93 Å and 2 Al at 2.89 Å", "Al": "12 V at 2.57 to 2.89 Å", "Ge": "11 V at 2.55 to 2.93 Å"}, "shortest_distances_of_other_pairs_Å": {"Al–Ge": 3.17, "Ge–Ge": 3.38}, "lowest_mixture_of_other_formulas": [{"formula": "V3Ge", "space_group": "Pm-3n", "share_of_atoms": 0.727, "formation_energy_eV_per_atom": -0.384, "structure_is_from": "the Materials Project"}, {"formula": "V3Al", "space_group": "Fm-3m", "share_of_atoms": 0.182, "formation_energy_eV_per_atom": -0.278, "structure_is_from": "our own calculations"}, {"formula": "VAl", "space_group": "Cmmm", "share_of_atoms": 0.091, "formation_energy_eV_per_atom": -0.31, "structure_is_from": "the Materials Project"}], "energy_above_that_mixture_meV_per_atom": 78}, "structure": {"cell": {"a": 12.645, "b": 4.221, "c": 6.521, "beta": 119.63}, "sites": [["V", "4i", 0.095, 0, 0.4506], ["V", "4i", 0.1809, 0, 0.8895], ["V", "4i", 0.3554, 0, 0.8034], ["V", "4i", 0.4643, 0, 0.2631], ["Al", "2a", 0, 0, 0], ["Ge", "4i", 0.286, 0, 0.3415]], "relaxed_in": "r²SCAN", "before_relaxation": {"source": "a calculated one from the Alexandria database", "space_group": "C2/m", "cell": {"a": 12.532, "b": 4.261, "c": 6.505, "beta": 119.3}, "sites": [["V", "4i", 0.0925, 0, 0.4539], ["V", "4i", 0.1813, 0, 0.8881], ["V", "4i", 0.3559, 0, 0.8069], ["V", "4i", 0.466, 0, 0.2622], ["Al", "2a", 0, 0, 0], ["Ge", "4i", 0.2857, 0, 0.3444]]}}, "run_times": {"relaxation_and_ground_state": ["The learned potential PET-OMat, first guess at the structure, which DFT may not use (11 atoms): 10 s on 4 vCPUs (AMD EPYC).", "r²SCAN single point, 3 runs (11 atoms): from 11 s (240 k-points, light settings) to 25 s (72 k-points, spin-polarised) on 4 vCPUs (AMD EPYC), summing to 56 s.", "r²SCAN single point, 63 runs (spin-polarised): from 7 s (11 atoms, 240 k-points, light settings) to 55 s (22 atoms, 324 k-points) on 16 vCPUs (AMD EPYC), summing to 22 min.", "r²SCAN relaxation, 4 runs (spin-polarised, 7 steps): from 29 s (11 atoms, 270 k-points) to 52 s (22 atoms, 140 k-points) on 16 vCPUs (AMD EPYC), summing to 2.6 min.", "r²SCAN single point with band energies (22 atoms, 324 k-points, bands at 216 k-points, spin-polarised): 90 s on 16 vCPUs (AMD EPYC).", "Together these used 7.0 vCPU-hours."]}}